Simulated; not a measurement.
{"formula": "Fe3(PO4)2", "space_group": "P2_1/c", "property": "electric field gradients and quadrupole couplings", "method": {"name": "r²SCAN+U (U = 2.5 eV on Fe)", "program": "dft", "known_error": "In our tests on 74 crystals, none a known magnet or with a U, 83 quadrupole couplings lay typically 10% from the measured ones, but small ones can be far off, and in four salts with nearly degenerate d orbitals Fe's Mössbauer splittings were mostly 1.6 to 3 times too large."}, "notes": ["The gradients are for atoms at rest. Vzz is the tensor's principal value of largest size. A coupling is the size of eQVzz/h, for the isotope's tabulated quadrupole moment Q (Stone, IAEA, INDC(NDS)-0833, 2021). A site's number counts its element's sites in the structure's order.", "The gradients are those of the magnetic state, whose order, uneven filling of the orbitals or slight distortion can give a site a gradient or an asymmetry that the structure's symmetry forbids. Where it makes a site's atoms differ, the largest is given. An NQR line leaves out the hyperfine field of that order, which would split it.", "The remaining notes are on the crystal's structure and ground state.", "A real form can lie above another if it is made at high pressure or temperature. DFT can also misrank two forms, as r²SCAN puts rutile above anatase, and hcp Co above bcc.", "In our tests on oxides, the gap in r²SCAN with a U missed measured ones by 0.5 eV on average, and was about as often too wide as too narrow.", "r²SCAN+U can choose the wrong magnetic order, or give one to a crystal that really has none."], "caution": "Some of these results are doubtful; see the notes after them.", "values": {"sites": {"Fe1": {"Vzz_1e21_V_per_m2": 12.1, "asymmetry": 0.4}, "Fe2": {"Vzz_1e21_V_per_m2": 9.75, "asymmetry": 0.48}, "Fe3": {"Vzz_1e21_V_per_m2": 14.4, "asymmetry": 0.31}, "P1": {"Vzz_1e21_V_per_m2": -2.03, "asymmetry": 0.24}, "P2": {"Vzz_1e21_V_per_m2": 1.25, "asymmetry": 0.98}, "O1": {"Vzz_1e21_V_per_m2": 8.35, "asymmetry": 0.71, "Vzz_axis": "towards a neighbouring P", "isotope": "17O", "quadrupole_coupling_size_MHz": 5.17, "highest_NQR_line_MHz": 1.44}, "O2": {"Vzz_1e21_V_per_m2": 9.0, "asymmetry": 0.61, "Vzz_axis": "towards a neighbouring P", "isotope": "17O", "quadrupole_coupling_size_MHz": 5.57, "highest_NQR_line_MHz": 1.57}, "O3": {"Vzz_1e21_V_per_m2": 8.89, "asymmetry": 0.67, "Vzz_axis": "towards a neighbouring P", "isotope": "17O", "quadrupole_coupling_size_MHz": 5.5, "highest_NQR_line_MHz": 1.54}, "O4": {"Vzz_1e21_V_per_m2": 7.97, "asymmetry": 0.54, "Vzz_axis": "towards a neighbouring P", "isotope": "17O", "quadrupole_coupling_size_MHz": 4.93, "highest_NQR_line_MHz": 1.41}, "O5": {"Vzz_1e21_V_per_m2": 8.71, "asymmetry": 0.53, "Vzz_axis": "towards a neighbouring P", "isotope": "17O", "quadrupole_coupling_size_MHz": 5.39, "highest_NQR_line_MHz": 1.54}, "O6": {"Vzz_1e21_V_per_m2": 8.96, "asymmetry": 0.3, "Vzz_axis": "towards a neighbouring P", "isotope": "17O", "quadrupole_coupling_size_MHz": 5.54, "highest_NQR_line_MHz": 1.63}, "O7": {"Vzz_1e21_V_per_m2": 9.13, "asymmetry": 0.52, "Vzz_axis": "towards a neighbouring P", "isotope": "17O", "quadrupole_coupling_size_MHz": 5.65, "highest_NQR_line_MHz": 1.62}, "O8": {"Vzz_1e21_V_per_m2": 8.46, "asymmetry": 0.59, "Vzz_axis": "towards a neighbouring P", "isotope": "17O", "quadrupole_coupling_size_MHz": 5.24, "highest_NQR_line_MHz": 1.48}}}, "structure": {"cell": {"a": 8.893, "b": 11.179, "c": 6.181, "beta": 99.75}, "sites": [["Fe", "4e", 0.0717, 0.1169, 0.1283], ["Fe", "4e", 0.2749, 0.0859, 0.6677], ["Fe", "4e", 0.3621, 0.6931, 0.6179], ["P", "4e", 0.0939, 0.6348, 0.891], ["P", "4e", 0.3966, 0.0877, 0.1946], ["O", "4e", 0.0561, 0.2057, 0.6079], ["O", "4e", 0.0746, 0.5617, 0.6746], ["O", "4e", 0.1317, 0.5607, 0.0982], ["O", "4e", 0.2254, 0.7235, 0.8739], ["O", "4e", 0.2747, 0.0878, 0.9832], ["O", "4e", 0.3023, 0.126, 0.3704], ["O", "4e", 0.4663, 0.5385, 0.7378], ["O", "4e", 0.479, 0.6791, 0.3257]], "relaxed_in": "r²SCAN+U (U = 2.5 eV on Fe)", "starting_structure": "a measured one from the Crystallography Open Database"}, "ground_state": {"method": "r²SCAN+U", "program": "dft", "energy_above_hull_meV_per_atom": 15, "magnetic_order": "ferrimagnetic"}, "notes_on_the_results": {"notes": ["By Löwdin's projections, O2's p orbital along the axis of Vzz holds 1.58 electrons, and the two across it 1.81 each on average; O6's p orbital along the axis of Vzz holds 1.58 electrons, and the two across it 1.81 each on average; O7's p orbital along the axis of Vzz holds 1.58 electrons, and the two across it 1.80 each on average. These counts move charge from anions to cations, so they compare only between sites with like neighbours, and to about 0.03 electron. In our tests such counts followed large changes of a gradient, but not always those of about 10%.", "Where the asymmetry is near 1, Vzz's sign and axis say little.", "The remaining notes are on the crystal's structure and ground state.", "The crystal lies 15 meV per atom above another structure of this formula, a measured one (COD 9017503) in space group P2_1/c too but with its atoms arranged differently.", "Its opposed Fe moments are equal, as in an antiferromagnet, and it counts as ferrimagnetic only because no symmetry relates their sites.", "The electrons with a U may settle in several states, and this is the lowest that a search found in this cell."]}, "run_times": {"this_property": ["r²SCAN+U single point with electric field gradients (52 atoms, 72 k-points, spin-polarised): 2.8 min on 16 vCPUs (AMD EPYC).", "r²SCAN+U single point (52 atoms, 72 k-points, spin-polarised): 4.1 min on 16 vCPUs (AMD EPYC).", "Together these used 1.8 vCPU-hours."]}}